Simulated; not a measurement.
{"formula": "Y3VO6", "space_group": "Cmc2_1", "property": "effective masses", "method": {"name": "r²SCAN+U without spin–orbit coupling or phonons, as the bare bands' conductivity masses, averaged over each edge's carriers at 300 K", "program": "The DFT code and BoltzTraP2 26.3.1"}, "notes": ["A carrier's mass is the harmonic mean over directions.", "The distance to the next band is the least at one k-point, among the states within 0.1 eV of the edge.", "The moments are held in their order, which a real crystal may have lost at 300 K. Another order, even of nearly the same energy, can halve or double a heavy mass.", "Values are capped at 50 mₑ. A heavier mass is only rough, and the interpolation's noise can make it far too light.", "These masses can depend strongly on the U, and with the same U two codes differed by a quarter in one of our tests. Real carriers in such a crystal may hop as small polarons, which are left out.", "The remaining notes are on the crystal's structure and ground state.", "In our tests on oxides, the gap in r²SCAN with a U missed measured ones by 0.5 eV on average, and was about as often too wide as too narrow.", "r²SCAN+U can choose the wrong magnetic order, or give one to a crystal that really has none."], "caution": "Some of these results are doubtful; see the notes after them.", "values": {"electron_mass_mₑ": 24, "electron_masses_by_direction_mₑ": {"along a": 14, "along c": 18, "along b": "over 50"}, "electron_density_of_states_mass_mₑ": 20, "effective_density_of_conduction_states_at_300_K_per_cm3": 2.2e+21, "distance_to_the_next_conduction_band_of_its_spin_eV": 0.0, "hole_mass_mₑ": "over 50", "hole_masses_by_direction_mₑ": {"along c": "over 50", "along a": "over 50", "along b": "over 50"}, "hole_density_of_states_mass_mₑ": 27, "effective_density_of_valence_states_at_300_K_per_cm3": 3.5e+21, "distance_to_the_next_valence_band_of_its_spin_eV": 0.0}, "structure": {"cell": {"a": 8.929, "b": 10.786, "c": 5.478}, "sites": [["Y", "4a", 0, 0.1038, 0], ["Y", "8b", 0.2032, 0.3857, 0.0537], ["V", "4a", 0, 0.3463, 0.5611], ["O", "4a", 0, 0.2763, 0.2444], ["O", "4a", 0, 0.4901, 0.8802], ["O", "8b", 0.149, 0.2539, 0.7442], ["O", "8b", 0.1588, 0.0138, 0.2773]], "relaxed_in": "r²SCAN+U (U = 1 eV on V)", "starting_structure": "a calculated one from the Alexandria database"}, "ground_state": {"method": "r²SCAN+U", "program": "dft", "energy_above_hull_meV_per_atom": 82, "magnetic_order": "antiferromagnetic"}, "notes_on_the_results": {"notes": ["Electrons: 14.5 mₑ along a, 18.0 along c and 460 along b, with a harmonic mean of 23.7. Their density-of-states mass, with all bands and valleys, is 19.8 mₑ. At the edge's own wavevector, the next band of its spin lies 0.11 eV higher. Among the states within 0.1 eV of the edge, that vertical distance falls to zero.", "Holes: 53 mₑ along c, 61 along a and 290 along b, with a harmonic mean of 77. Their density-of-states mass, with all bands and valleys, is 26.7 mₑ. Two bands of one spin meet at the edge, to within 5 meV.", "The gap of these bands, 1.77 eV, is well under HSE06's, 3.18, but HSE06 can overstate the gaps of such compounds, so either may be the nearer.", "The magnetic cell is twice as large as the crystal's primitive cell. That folds the bands, so the next band can be the same one, brought from another wavevector.", "The remaining notes are on the crystal's structure and ground state.", "Another structure of this formula, one from Alexandria in space group R-3, lies 60 meV per atom below the crystal."], "on_the_method": {"known_error": "We have no test on magnets or on bands as narrow as its electrons' and holes', whose masses depend strongly on the functional and the U, and whose real carriers often hop as small polarons."}}, "run_times": {"this_property": ["r²SCAN+U single point with band energies, 6 runs (40 atoms, 90 k-points, spin-polarised): from 50 s (bands at 1 k-point) to 6.7 min (bands at 320 k-points) on 16 vCPUs (AMD EPYC), summing to 19 min.", "BoltzTraP2, band interpolation and Boltzmann transport (40 atoms, 14 bands, 155 irreducible k-points): 4 s on 4 vCPUs (AMD EPYC).", "Together these used 5.1 vCPU-hours."]}}